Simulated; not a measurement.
{"formula": "PbO2", "space_group": "P4_2/mnm", "property": "Seebeck coefficient against doping and temperature", "of": {"carriers": "holes"}, "method": {"name": "Boltzmann equation at a constant relaxation time, on r²SCAN's bands with spin–orbit coupling", "program": "The DFT code and BoltzTraP2 26.3.1", "known_error": "In our tests on six undoped semimetals at 300 K, it had the wrong sign in four, and missed the measured coefficients by 9 to 177 μV/K. In our tests on 18 doped crystals with gaps under 1 eV in r²SCAN, it missed 76 measured coefficients by 24 μV/K in the median, and nine in ten by under 100."}, "notes": ["BoltzTraP2 interpolated the bands from 411 k-points that symmetry leaves distinct, and misses further points near the edges by about 1 meV.", "Each mass is that of one parabolic band with as many holes and the same conductivity or Seebeck coefficient. Those are of the holes alone, and count the undoped crystal's own among them.", "The values without an axis are for grains of all orientations side by side.", "While one sign of carrier conducts, the coefficient depends on how the relaxation time changes with energy, and not on its length. The second set of values has scattering in proportion to the density of states, which in doped crystals missed measurements by more, nearly always falling short, and sometimes had the wrong sign. Among undoped semimetals it had the measured sign in CoSi, NbP, NbAs and TaAs, but on r²SCAN's bands not in Fe₂VAl.", "Doping only moves the Fermi level in the static crystal's bands, which is crude at 10²¹ per cm³. Phonon drag and polarons are left out, and whether the crystal can be so doped or so heated isn't calculated."], "caution": "Some of these results are doubtful; see the notes after them.", "values": {"net_doping_per_cm3": [1e+18, 1e+19, 1e+20, 1e+21], "seebeck_coefficient_microvolt_per_K": {"300 K": [-24, -19, 26, 80], "600 K": [-21, -19, 4, 122], "900 K": [-19, -18, -3, 107]}, "seebeck_coefficient_with_scattering_by_density_of_states_microvolt_per_K": {"300 K": [-166, -169, -183, -53], "600 K": [-97, -100, -123, -196], "900 K": [-66, -68, -80, -156]}, "seebeck_coefficient_by_axis_microvolt_per_K": {"a": {"300 K": [-26, -20, 31, 92], "600 K": [-13, -11, 16, 140], "900 K": [-10, -8, 10, 127]}, "c": {"300 K": [-22, -18, 17, 55], "600 K": [-33, -32, -17, 81], "900 K": [-35, -34, -26, 60]}}, "conductivity_over_relaxation_time_1e18_per_ohm_m_s": {"300 K": [9.4, 9.3, 9.3, 21], "600 K": [16, 15, 15, 22], "900 K": [21, 21, 20, 24]}, "conductivity_over_relaxation_time_by_axis_1e18_per_ohm_m_s": {"a": {"300 K": [8.5, 8.4, 8.4, 22], "600 K": [15, 14, 14, 23], "900 K": [20, 20, 19, 25]}, "c": {"300 K": [11, 11, 11, 20], "600 K": [18, 17, 16, 20], "900 K": [24, 24, 22, 22]}}, "undoped_seebeck_coefficient_microvolt_per_K": {"300 K": -25, "600 K": -21, "900 K": -19}, "undoped_seebeck_coefficient_with_scattering_by_density_of_states_microvolt_per_K": {"300 K": -166, "600 K": -97, "900 K": -66}, "undoped_seebeck_coefficient_by_axis_microvolt_per_K": {"a": {"300 K": -26, "600 K": -13, "900 K": -10}, "c": {"300 K": -22, "600 K": -33, "900 K": -35}}, "undoped_conductivity_over_relaxation_time_1e18_per_ohm_m_s": {"300 K": 9.4, "600 K": 16, "900 K": 21}, "undoped_conductivity_over_relaxation_time_by_axis_1e18_per_ohm_m_s": {"a": {"300 K": 8.5, "600 K": 15, "900 K": 20}, "c": {"300 K": 11, "600 K": 18, "900 K": 24}}, "undoped_carriers_of_each_sign_per_cm3": {"300 K": 5.8e+19, "600 K": 1.1e+20, "900 K": 1.7e+20}, "fermi_level_below_the_valence_band_top_eV": {"300 K": [-0.01, 0.0, 0.02, 0.11], "600 K": [-0.06, -0.06, -0.03, 0.08], "900 K": [-0.13, -0.13, -0.1, 0.02]}, "conductivity_mass_in_electron_masses": {"300 K": [0.56, 0.56, 0.63, 1.3], "600 K": [1.1, 1.1, 1.1, 1.5], "900 K": [1.6, 1.6, 1.6, 1.8]}, "seebeck_mass_in_electron_masses": {"300 K": [1.7, 1.7, 1.7, 2.9], "600 K": [2.7, 2.7, 2.8, 3.7], "900 K": [3.7, 3.7, 3.8, 4.2]}, "highest_power_factor_over_relaxation_time_1e10_W_per_m_K2_s": {"300 K": 14, "600 K": 33, "900 K": 27}, "doping_at_that_power_factor_per_cm3": {"300 K": 1e+21, "600 K": 1e+21, "900 K": 1e+21}, "seebeck_coefficient_at_that_power_factor_microvolt_per_K": {"300 K": 80, "600 K": 122, "900 K": 107}, "overlap_of_these_bands_eV": 0.01}, "structure": {"cell": {"a": 4.985, "c": 3.405}, "sites": [["Pb", "2a", 0, 0, 0], ["O", "4f", 0.3073, 0.3073, 0]], "relaxed_in": "r²SCAN", "starting_structure": "a measured one from the Crystallography Open Database"}, "ground_state": {"method": "r²SCAN", "program": "dft", "energy_above_hull_meV_per_atom": 0, "magnetic_order": "none"}, "notes_on_the_results": {"notes": ["The undoped crystal's own electrons and holes change the coefficient by 10 μV/K or more up to 10²⁰ per cm³ at 300 K, up to 10²¹ at 600 K and up to 10²¹ at 900 K, and the second set's often at heavier doping and lower temperature too. Those values, of which some even have their sign reversed, hang on the overlap, and on giving electrons and holes the same relaxation time. r²SCAN can close a real gap.", "The bands have an overlap of 0.01 eV, against a gap or overlap of under 0.05 eV without spin–orbit coupling. A narrow gap or an overlap can change much with the method, and these results with it.", "Within 0.3 eV of their top, the valence bands have maxima at a point near k = (0.03, 0, 0.07) (2 valleys) and at R (2 valleys, shared by 2 bands, 0.11 eV lower). Here k is in the reciprocal axes of the conventional cell. Valleys with a barrier of under 15 meV between them count as one.", "If the real crystal has a gap, even HSE06 may leave it too narrow or closed, since the structure was relaxed without one, which can move the bonds that set it.", "The undoped values hang on the overlap, and the coefficient above all on the assumption that electrons and holes have the same relaxation time.", "The highest power factor is sought among the dopings of 10¹⁷ to 10²¹ per cm³ that give the coefficient the carriers' own sign, and leave the Fermi level within 0.5 eV of the overlap. At 300, 600 and 900 K it is still rising at one of those limits. At 300 K its coefficient is under 100 μV/K in size, so the carriers' own conduction of heat would leave a poor thermoelectric.", "The remaining notes are on the crystal's structure and ground state.", "The ground state's bands, in r²SCAN, touch or overlap only slightly, and that functional can close a real gap."]}, "run_times": {"this_property": ["r²SCAN+SOC single point with band energies, 4 runs (6 atoms, 588 k-points): from 12 s (bands at 58 k-points) to 22 s (bands at 119 k-points) on 16 vCPUs (AMD EPYC), summing to 67 s.", "BoltzTraP2, band interpolation and Boltzmann transport (6 atoms, 7 bands, 411 irreducible k-points): 24 s on 4 vCPUs (Intel Xeon).", "BoltzTraP2, band interpolation and search for valleys (6 atoms, 7 bands, 411 irreducible k-points): 18 s on 4 vCPUs (Intel Xeon).", "Together these used 21 vCPU-minutes."]}}